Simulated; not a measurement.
{"formula": "Fe2Ga2S5", "space_group": "P-3m1", "property": "a calculation that gave no result", "of": {"calculation": "the electrons' response", "settings": {"functional": "hse06"}}, "method": {"name": "the electrons' response in HSE06, for the crystal as relaxed in r²SCAN+rVV10", "program": "dft"}, "notes": ["The remaining notes are on the crystal's structure and ground state.", "r²SCAN's large moments can open a gap in a chalcogenide or pnictide of Fe, Co or Ni that is really a metal, as FeSe is, though a real gap may also be over twice as wide.", "r²SCAN+rVV10 can choose the wrong magnetic order, or give one to a crystal that really has none."], "caution": "The crystal's structure or ground state is in some doubt; see the notes after the results.", "structure": {"cell": {"a": 3.625, "c": 14.944}, "sites": [["Fe", "2d", "1/3", "2/3", 0.0948], ["Ga", "2d", "1/3", "2/3", 0.6747], ["S", "1a", 0, 0, 0], ["S", "2d", "1/3", "2/3", 0.3935], ["S", "2d", "1/3", "2/3", 0.822]], "relaxed_in": "r²SCAN+rVV10", "starting_structure": "a calculated one from the Materials Project"}, "ground_state": {"method": "r²SCAN+rVV10", "program": "dft", "energy_above_hull_meV_per_atom": 51, "magnetic_order": "antiferromagnetic", "kind_of_order_is_decided_in_this_method": false}, "notes_on_the_results": {"notes": ["The electrons, or their response, did not reach self-consistency.", "The remaining notes are on the crystal's structure and ground state.", "Another structure of this formula, one from the Materials Project in space group P6_3/mmc, lies 10 meV per atom below the crystal.", "The magnetic order is in doubt, since the runs that ranked the orders may have filled the orbitals differently.", "In its magnetic order, a distortion strains the crystal by up to 0.7% and shifts atoms by up to 0.04 Å, which is averaged out in the structure that is given."]}, "run_times": {"this_calculation": ["HSE06 single point (18 atoms, 36 k-points, spin-polarised): 72 s on 16 vCPUs (AMD EPYC).", "HSE06 DFPT permittivity and Born charges with their ground state, stopped by an error, 2 runs (18 atoms, 36 k-points, spin-polarised): 23 to 26 min each on 32 vCPUs (Intel Xeon).", "Together these used 27 vCPU-hours."]}}